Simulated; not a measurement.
{"formula": "Mg4Te3S", "space_group": "Pmn2_1", "property": "point defect", "of": {"defect": "Te vacancy", "site": ["Te", "2a", 0, 0.1581, 0.6114]}, "method": {"name": "HSE06 supercell at one k-point, with the atoms held where r²SCAN+rVV10 left them after a search in PBEsol, and corrected for its size", "program": "VASP 6.6.1, with our DFT code for the band gap and the permittivities, and pydefect 0.10.1 for the correction", "known_error": "Seven anion vacancies' levels were 0.5 eV from measured ones on average."}, "notes": ["Charges from +2 to −4 were calculated, in a supercell of 48 atoms whose images lie 10.5 Å apart. There, at one mean-value k-point, away from Γ, VASP relaxed 21 defect structures with PBEsol, and then, with r²SCAN+rVV10, the best at each charge that the defect held. A relaxation stops, often at its first step in the second functional, once it is predicted to gain under 4 meV more in the first or 8 meV in the second, and that gain is counted. One that runs out of steps may have up to 50 meV left. The size correction (after Kumagai and Oba) uses a static permittivity of 7.1 to 7.6 by axis. Of two sites it is on the one that is lowest at a charge of +2, by 0.16 eV in PBEsol. Its other charges were started only there, and on another site its levels may differ.", "Only the nearest neighbours are listed, so longer bonds may be left out.", "The remaining notes are on the crystal's structure and ground state.", "The gap in r²SCAN+rVV10 is typically 20 to 30% too narrow, by our tests.", "With spin–orbit coupling a gap in r²SCAN+rVV10 is usually too narrow, so it needn't be nearer the real one than the gap without."], "caution": "Some of these results are doubtful; see the notes after them.", "values": {"host_band_gap_eV": 3.34, "stable_charges": [2, 0, -1], "transition_levels": [{"charges": "+2/0", "above_valence_band_eV": 1.98, "below_conduction_band_eV": 1.35}, {"charges": "0/-1", "above_valence_band_eV": 2.99, "below_conduction_band_eV": 0.35}]}, "structure": {"cell": {"a": 8.837, "b": 7.648, "c": 7.172}, "sites": [["Mg", "2a", 0, 0.1335, 0], ["Mg", "2a", 0, 0.8259, 0.4546], ["Mg", "4b", 0.2308, 0.6783, 0.0009], ["Te", "2a", 0, 0.1581, 0.6114], ["Te", "4b", 0.2481, 0.3301, 0.1127], ["S", "2a", 0, 0.8285, 0.1112]], "relaxed_in": "r²SCAN+rVV10", "starting_structure": "a calculated one from the Alexandria database"}, "ground_state": {"method": "r²SCAN+rVV10", "program": "our DFT code", "energy_above_hull_meV_per_atom": 28, "magnetic_order": "none"}, "notes_on_the_results": {"notes": ["VASP then ran HSE06 on five of the defect's structures and on the perfect cell, with the atoms held. Those are the states that were stable in r²SCAN or might become so, and the hybrid hasn't tested any other charge. The valence-band top is the perfect cell's highest level, moved by r²SCAN's step from its k-point to the true top, and the gap of 3.3 eV is HSE06's by our DFT code. These values leave out spin–orbit coupling, which narrows the ground state's gap by 0.18 eV.", "As the Fermi level rises through the gap, the defect's charge goes from +2 to 0, then −1. (+2/0) lies 1.98 eV above the valence-band top and 1.35 eV below the conduction-band bottom. It takes more than one electron at once (negative U), and there the charge +1 lies 0.16 eV higher. (0/−1) lies 2.99 eV above the valence-band top and 0.35 eV below the conduction-band bottom.", "Counting from the valence-band top, the study from r²SCAN+rVV10's energies, in the same gap, has (+2/0) at 1.88 eV; (0/−1) at 2.95 eV.", "At a charge of +2, one Mg atom nearby moves 1.1 Å away from the site, and then has 1 S at 2.42 Å and 3 Te at 2.71 to 3.09 Å, while 3 other Mg atoms move 0.7 to 0.8 Å away from the site. At a charge of 0, its 4 nearest Mg (at first 2.79 Å away) move by 0.3 to 0.5 Å inwards. At a charge of −1, with one unpaired electron and 39% of the atoms' spin on two Mg, its 4 nearest Mg (at first 2.79 Å away) move by 0.4 to 0.7 Å inwards.", "HSE06 often makes so wide a gap too narrow, by a few tenths of an eV or, in the widest, by over 2 eV, so levels may lie further from one edge or both than is given, and one just inside the true gap may be missed.", "The remaining notes are on the crystal's structure and ground state.", "Learned potentials relaxed some other structures of this formula and put them higher, and DFT didn't calculate them, so one may still be lower."]}, "run_times": {"this_property": ["Our DFT code, r²SCAN single point, 2 runs (16 atoms): 15 s (24 k-points) and 38 s (96 k-points) on 4 vCPUs (AMD EPYC).", "Our DFT code, r²SCAN single point with band energies (16 atoms, 24 k-points, bands at 57 k-points): 16 s on 16 vCPUs (AMD EPYC).", "Our DFT code, r²SCAN single point with band energies, 2 runs (16 atoms): 25 s (24 k-points, bands at 11 k-points) and 28 s (54 k-points, bands at 4 k-points) on 4 vCPUs (AMD EPYC).", "Our DFT code, HSE06 single point with band energies (16 atoms, 3×3×3 k-mesh, bands at 3 k-points): 2.4 min on 16 vCPUs (AMD EPYC).", "Our DFT code, r²SCAN DFPT Γ-point phonons, permittivity and Born charges with their ground state (16 atoms, 24 k-points, further k-points of its own for the field's response): 1.7 min on 16 vCPUs (AMD EPYC).", "pydefect, finite-size charge corrections, 27 runs: 2 s each on 4 vCPUs, summing to 54 s.", "Its runs, timed or not, include those on the perfect crystal, and the semilocal search for the defect's structures."]}}